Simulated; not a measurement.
{"material": "amorphous SiO₂/largely crystalline HfO₂ with an oxide layer of Ho, at 10.9×10¹⁴ cations/cm²", "family": "thinner and thicker dipole layers between amorphous silica and largely crystalline hafnia", "design": {"dopant": "Ho", "codopant": null, "share": 50, "cations": 12}, "added_cations_1e14_per_cm2": {"Ho": 10.88}, "method": "Learned potentials made this structure. NEP89 quenched the two films, and PET-MAD relaxed them, and then, with every mass set to 25 u, melted the middle of the stack at 5000 K, held it at 3200 K for 4.5 ps, cooled it to 1400 K in 9 ps and then to 100 K, and relaxed it. r²SCAN in our DFT code at 500 eV (PAW, Γ point, dipole correction) then relaxed it for up to 12 steps, towards 0.12 eV/Å. Atoms tagged 0 stayed where the potentials put them, and those tagged 2 moved as one body. The undoped stacks' and crystalline oxides' values were calculated beforehand in our DFT code, with the same PAW files. A threshold shift is the vacuum step of a blank, which is the same stack with a layer of HfO₂, less this stack's. The learned potential is poor for open 4f shells, so it melted Y in place of Ho, and only the DFT relaxation tells the two apart. There Ho is trivalent, with its 4f electrons held in the core, so their levels are left out of the gap. The blank's layer has as many cations as this one. What HSE06 adds to the blank is taken from a blank with eight. No cell was tested for whether bonds still join the silica to the hafnia.", "check_against_measurements": "At this dose the method failed its check. With La, Al and Y, mean shifts from the blank were 0.37 V off, where predicting no shift gives 0.29, though the three came out in the measured order. From the stack with no layer, which wasn't the check's zero, they were 0.20 V off. The measured values were interpolated or scaled from other doses, and the other elements and quantities are unchecked at this one. No measured shift was compared for Ho.", "limits": "There is no silicon channel, gate metal or fixed charge, and the layer was put at the interface by hand. The potentials have no explicit long-range electrostatics. PET-MAD's energies favour large dipoles more than r²SCAN's do, so it probably exaggerates differences between layers. The slab's free faces can set its gap. The melt's height is fixed by an assumed volume for each oxide, which the added thickness mostly repeats.", "note": "This is one small glass. Its step scatters from glass to glass by 0.6 to 1.2 V, depending on the layer, so only the mean of many is a prediction. A state's shares are as our DFT code divides it among the atoms, and another division would give other shares.", "caution": "Some of these results are doubtful; see the notes after them.", "zero_of_the_shifts": "The blank only adds HfO₂ to HfO₂, which should shift nothing, yet its vacuum step lies 0.41 ± 0.05 V from that of the stack with no layer, for an unknown cause. So the zero of these shifts is unsure by about that much, and those from the blank were mostly more negative than the measured ones.", "threshold_shift_of_all_cells_V": {"mean": -0.715, "standard_error": 0.075, "cells": 128, "mean_from_the_stack_with_no_layer": -0.305}, "r2SCAN": {"vacuum_step_hafnia_less_silica_eV": 0.349, "slab_gap_eV": 3.68, "highest_filled_state_shares": {"O": 0.95, "Si": 0.0, "Hf": 0.05, "Ho": 0.0}, "lowest_empty_state_shares": {"O": 0.64, "Si": 0.13, "Hf": 0.02, "Ho": 0.21}, "threshold_shift_V": -2.076, "largest_force_left_eV_per_angstrom": 0.255, "dopants": {"Ho": {"effective_coordination_number": 5.1, "oxygen_bond_angstrom": 2.241, "share_of_its_oxygens_on_Si": 0.44, "share_of_its_oxygens_on_Hf": 0.51}}, "Si_O_Si_bridges": 40, "oxygens_on_one_Si": 16, "O_O_bonds": 0}, "structure_from_the_learned_potentials": {"cell_angstrom": [10.5, 10.5, 30.0], "elements": "O O O Si O Si Si Si Si O O O Si O O Si O O Si O Si O O Si O Si O Si O Si O O O O O Si O O Si O Si O O O O O O Si O O O O O O O Si O Si Si Si Si O Si O O O O O Si O O O O Hf O Hf Hf O O O O O O O O O Hf Hf O O O Hf O Hf O O O O Hf O Hf O O O Hf O Hf Hf O O O O Hf Hf Hf O Hf Hf O Hf O O O Hf Hf Hf O O O Hf O Hf O O O O O O O O Hf O O O Ho O O O Ho O Ho O Ho Ho O O O O Ho Ho Ho O O O O O O Ho O Ho O Ho O Ho", "tags": "101001111001011111000011000010001111110101010010000100011110101101010100221221221222211121211122222122112111212212211112111122121221112121111222111111111111111111111111111111", "positions_angstrom": [[3.165, 5.628, 9.484], [8.64, 5.703, 7.338], [2.28, 9.923, 9.059], [5.654, 4.928, 6.528], [6.681, 10.021, 8.637], [5.971, 0.94, 8.951], [3.501, 2.814, 13.561], [9.286, 6.825, 13.22], [1.832, 4.911, 9.005], [6.353, 4.644, 7.974], [8.553, 8.902, 7.219], [7.114, 1.628, 9.979], [1.719, 0.686, 8.319], [0.638, 8.23, 9.962], [7.492, 3.546, 12.179], [8.647, 1.176, 10.314], [4.768, 0.745, 9.966], [9.567, 2.411, 9.834], [2.967, 1.622, 5.749], [2.766, 3.223, 5.438], [8.082, 9.222, 8.717], [2.188, 3.916, 7.807], [7.981, 7.95, 9.718], [0.545, 2.701, 10.381], [8.873, 7.211, 5.19], [7.969, 4.474, 8.184], [9.904, 9.843, 5.178], [2.728, 4.519, 6.392], [1.647, 4.948, 15.799], [0.227, 0.651, 5.719], [0.451, 7.987, 6.56], [4.494, 1.259, 5.256], [9.39, 2.502, 14.07], [9.031, 10.341, 9.474], [8.243, 4.782, 9.781], [3.668, 7.115, 8.965], [1.519, 1.787, 9.514], [0.611, 0.517, 13.604], [8.563, 2.838, 5.796], [0.556, 2.486, 11.964], [8.208, 5.837, 5.767], [8.566, 0.251, 15.986], [2.876, 1.287, 7.344], [3.059, 9.9, 14.165], [8.455, 3.114, 7.41], [5.592, 3.574, 5.662], [0.453, 2.452, 16.507], [9.53, 8.482, 6.006], [0.432, 0.506, 7.335], [6.58, 5.996, 5.72], [1.726, 0.815, 5.057], [5.079, 2.651, 13.257], [4.114, 5.325, 6.653], [0.811, 6.047, 8.346], [7.326, 1.817, 5.381], [2.078, 0.133, 13.053], [5.093, 8.581, 15.036], [4.049, 8.528, 13.799], [1.986, 8.965, 10.314], [1.43, 6.865, 7.094], [10.063, 1.628, 12.947], [1.761, 5.754, 5.943], [7.402, 4.866, 11.342], [0.905, 4.296, 10.17], [8.563, 4.352, 5.111], [0.149, 6.975, 12.296], [5.712, 1.647, 7.495], [3.316, 7.994, 10.323], [5.797, 2.002, 5.924], [8.958, 0.927, 11.91], [2.737, 7.598, 7.724], [9.898, 2.016, 5.415], [8.129, 3.028, 23.129], [9.603, 10.027, 24.514], [5.974, 0.333, 19.005], [9.604, 3.027, 24.514], [1.765, 8.277, 23.411], [3.253, 2.441, 15.132], [0.398, 4.775, 24.882], [2.878, 6.527, 23.126], [9.974, 5.942, 17.449], [5.599, 6.529, 22.932], [8.457, 1.279, 24.942], [3.206, 4.777, 24.94], [8.127, 6.53, 23.13], [7.507, 7.812, 16.287], [5.877, 10.2, 20.817], [7.443, 9.4, 15.017], [0.398, 8.278, 24.884], [3.005, 1.23, 17.502], [5.598, 10.028, 22.933], [2.908, 8.139, 19.734], [0.755, 1.375, 19.097], [0.276, 6.363, 20.772], [0.352, 3.027, 22.926], [5.647, 1.277, 24.889], [2.881, 3.028, 23.126], [8.458, 8.28, 24.943], [4.352, 3.026, 24.516], [3.877, 4.193, 17.837], [7.016, 1.279, 23.418], [3.205, 1.278, 24.939], [1.646, 9.577, 19.128], [9.594, 7.782, 20.13], [7.017, 4.778, 23.416], [7.662, 4.052, 15.745], [6.125, 6.53, 20.634], [2.755, 0.922, 19.537], [0.349, 10.026, 22.927], [6.193, 9.912, 16.721], [0.35, 6.528, 22.927], [8.459, 4.78, 24.942], [5.541, 7.56, 16.942], [7.014, 8.279, 23.419], [1.768, 4.776, 23.411], [1.628, 1.2, 21.317], [3.133, 4.531, 19.671], [2.251, 3.204, 16.858], [1.574, 8.038, 21.308], [4.349, 10.027, 24.517], [9.621, 4.444, 20.556], [4.875, 8.94, 12.431], [8.937, 10.293, 18.592], [7.334, 0.84, 17.693], [1.766, 1.278, 23.41], [9.603, 6.528, 24.514], [6.71, 8.386, 21.199], [5.647, 4.777, 24.886], [1.479, 3.798, 18.772], [4.35, 6.526, 24.516], [5.602, 3.027, 22.932], [7.943, 3.044, 20.611], [6.589, 6.83, 18.71], [3.572, 2.668, 20.136], [3.205, 8.277, 24.938], [4.204, 6.331, 20.262], [0.398, 1.278, 24.882], [6.034, 2.023, 16.386], [3.933, 9.842, 20.41], [6.873, 1.366, 21.321], [0.578, 2.927, 20.568], [2.877, 10.028, 23.127], [8.126, 10.028, 23.13], [5.646, 8.277, 24.891], [5.19, 0.739, 12.092], [1.696, 4.692, 21.263], [6.484, 0.369, 13.893], [3.022, 1.424, 12.673], [10.388, 10.138, 20.546], [2.74, 4.077, 13.015], [6.092, 4.103, 17.21], [0.228, 8.578, 16.875], [5.907, 7.669, 10.741], [9.802, 6.698, 10.232], [5.314, 5.855, 16.238], [9.873, 5.819, 14.342], [1.696, 6.483, 19.248], [6.909, 4.784, 21.181], [7.183, 2.611, 14.217], [1.628, 5.74, 13.632], [4.484, 0.551, 15.972], [8.378, 6.078, 11.996], [7.477, 2.794, 18.695], [8.479, 8.153, 13.666], [5.217, 7.274, 8.783], [1.981, 9.742, 11.732], [9.442, 1.769, 20.858], [1.46, 6.832, 17.075], [3.057, 7.289, 13.802], [9.759, 4.314, 15.978], [6.025, 5.633, 11.126], [0.151, 0.276, 17.186], [3.641, 7.917, 17.803], [8.913, 7.745, 17.95]]}, "structure_after_r2SCAN": {"cell_angstrom": [10.5, 10.5, 30.0], "elements": "O O O Si O Si Si Si Si O O O Si O O Si O O Si O Si O O Si O Si O Si O Si O O O O O Si O O Si O Si O O O O O O Si O O O O O O O Si O Si Si Si Si O Si O O O O O Si O O O O Hf O Hf Hf O O O O O O O O O Hf Hf O O O Hf O Hf O O O O Hf O Hf O O O Hf O Hf Hf O O O O Hf Hf Hf O Hf Hf O Hf O O O Hf Hf Hf O O O Hf O Hf O O O O O O O O Hf O O O Ho O O O Ho O Ho O Ho Ho O O O O Ho Ho Ho O O O O O O Ho O Ho O Ho O Ho", "tags": "101001111001011111000011000010001111110101010010000100011110101101010100221221221222211121211122222122112111212212211112111122121221112121111222111111111111111111111111111111", "positions_angstrom": [[3.172, 5.586, 9.474], [8.64, 5.703, 7.338], [2.204, 9.89, 9.056], [5.654, 4.928, 6.528], [6.681, 10.021, 8.637], [5.905, 0.893, 8.929], [3.498, 2.807, 13.226], [9.227, 6.803, 13.016], [1.826, 4.89, 9.014], [6.353, 4.644, 7.974], [8.553, 8.902, 7.219], [6.972, 1.498, 10.133], [1.719, 0.686, 8.319], [0.223, 8.405, 9.714], [7.613, 3.468, 12.111], [8.558, 1.144, 10.4], [4.607, 0.734, 9.796], [9.458, 2.379, 9.874], [2.967, 1.622, 5.749], [2.766, 3.223, 5.438], [8.082, 9.222, 8.717], [2.188, 3.916, 7.807], [7.94, 7.895, 9.635], [0.457, 2.687, 10.36], [8.873, 7.211, 5.19], [7.969, 4.474, 8.184], [9.904, 9.843, 5.178], [2.728, 4.519, 6.392], [1.58, 4.886, 15.44], [0.227, 0.651, 5.719], [0.451, 7.987, 6.56], [4.494, 1.259, 5.256], [9.334, 2.549, 14.013], [8.958, 10.355, 9.515], [8.267, 4.724, 9.748], [3.496, 7.178, 9.134], [1.444, 1.792, 9.488], [0.643, 0.595, 13.66], [8.563, 2.838, 5.796], [0.504, 2.491, 11.945], [8.208, 5.837, 5.767], [8.478, 0.25, 15.625], [2.876, 1.287, 7.344], [3.093, 9.882, 13.871], [8.455, 3.114, 7.41], [5.592, 3.574, 5.662], [0.405, 2.381, 16.173], [9.53, 8.482, 6.006], [0.432, 0.506, 7.335], [6.58, 5.996, 5.72], [1.726, 0.815, 5.057], [5.073, 2.6, 12.938], [4.114, 5.325, 6.653], [0.811, 6.047, 8.346], [7.326, 1.817, 5.381], [2.003, 0.158, 12.892], [5.09, 8.404, 14.682], [3.982, 8.445, 13.518], [1.595, 8.973, 10.235], [1.43, 6.865, 7.094], [10.047, 1.634, 12.962], [1.761, 5.754, 5.943], [7.386, 4.748, 11.266], [0.825, 4.278, 10.122], [8.563, 4.352, 5.111], [0.064, 6.918, 12.042], [5.712, 1.647, 7.495], [2.706, 7.819, 10.408], [5.797, 2.002, 5.924], [8.954, 0.863, 11.968], [2.737, 7.598, 7.724], [9.898, 2.016, 5.415], [8.021, 2.851, 22.708], [9.495, 9.85, 24.092], [5.869, 0.221, 18.63], [9.497, 2.85, 24.092], [1.658, 8.1, 22.989], [3.231, 2.419, 14.781], [0.291, 4.598, 24.46], [2.771, 6.35, 22.705], [9.945, 5.912, 17.124], [5.492, 6.352, 22.511], [8.35, 1.102, 24.521], [3.098, 4.6, 24.519], [8.019, 6.354, 22.709], [7.407, 7.767, 16.035], [5.786, 10.021, 20.42], [7.337, 9.354, 14.753], [0.29, 8.101, 24.463], [2.952, 1.156, 17.11], [5.49, 9.851, 22.511], [2.813, 8.007, 19.35], [0.711, 1.264, 18.676], [0.166, 6.208, 20.35], [0.244, 2.85, 22.504], [5.539, 1.1, 24.468], [2.773, 2.851, 22.704], [8.35, 8.103, 24.521], [4.244, 2.849, 24.095], [3.823, 4.116, 17.478], [6.908, 1.102, 22.996], [3.097, 1.101, 24.518], [1.556, 9.444, 18.705], [9.51, 7.658, 19.72], [6.909, 4.601, 22.995], [7.611, 4.024, 15.523], [6.002, 6.328, 20.235], [2.688, 0.784, 19.135], [0.242, 9.849, 22.506], [6.098, 9.887, 16.354], [0.242, 6.351, 22.506], [8.351, 4.603, 24.52], [5.436, 7.35, 16.559], [6.906, 8.102, 22.998], [1.66, 4.599, 22.989], [1.536, 1.0, 20.895], [3.007, 4.457, 19.27], [2.195, 3.129, 16.503], [1.467, 7.896, 20.887], [4.242, 9.85, 24.096], [9.541, 4.285, 20.159], [4.795, 8.816, 12.132], [8.888, 10.172, 18.19], [7.262, 0.773, 17.378], [1.659, 1.101, 22.988], [9.495, 6.351, 24.092], [6.601, 8.193, 20.716], [5.539, 4.6, 24.465], [1.374, 3.729, 18.352], [4.242, 6.349, 24.095], [5.494, 2.85, 22.51], [7.879, 2.872, 20.269], [6.363, 6.379, 18.262], [3.382, 2.566, 19.747], [3.097, 8.1, 24.517], [4.072, 6.227, 19.914], [0.29, 1.101, 24.46], [5.974, 2.01, 16.088], [3.846, 9.699, 19.994], [6.804, 1.178, 20.908], [0.511, 2.776, 20.163], [2.77, 9.851, 22.705], [8.019, 9.852, 22.708], [5.538, 8.1, 24.47], [5.103, 0.669, 11.874], [1.588, 4.56, 20.854], [6.329, 0.302, 13.667], [2.958, 1.397, 12.384], [10.36, 9.998, 20.151], [2.767, 4.085, 12.673], [6.05, 4.106, 16.967], [0.165, 8.517, 16.443], [6.136, 7.46, 10.9], [9.736, 6.65, 10.059], [5.241, 5.697, 15.756], [9.827, 5.788, 14.105], [1.618, 6.351, 18.841], [6.808, 4.604, 20.783], [7.125, 2.52, 14.078], [1.578, 5.665, 13.347], [4.455, 0.564, 15.636], [8.222, 6.109, 11.833], [7.423, 2.664, 18.35], [8.407, 8.137, 13.396], [5.03, 7.506, 9.144], [1.563, 9.795, 11.63], [9.387, 1.596, 20.431], [1.402, 6.771, 16.693], [2.909, 7.276, 13.581], [9.704, 4.249, 15.722], [5.957, 5.384, 11.0], [0.074, 0.214, 16.811], [3.549, 7.735, 17.411], [8.938, 7.738, 17.558]]}, "notes_on_the_results": {"known_limit": "Where our DFT code holds a lanthanide's 4f shell in the core, it uses pslibrary's PAW files with an added f projector. That projector was set by agreement with VASP, so a repeat in VASP isn't wholly independent. "}, "run_times": ["melt and quench of 2 cells with the learned potential PET-MAD, 64 runs (174 atoms): 2,765 to 5,926 s each on 4 vCPUs (AMD EPYC, Intel Xeon).", "r²SCAN relaxation in our DFT code, 128 runs (174 atoms): 174 to 1,104 s each on 16 vCPUs (AMD EPYC, Intel Xeon).", "HSE06 single point in our DFT code, 4 runs (174 atoms): 585 to 1,023 s each on 16 vCPUs (AMD EPYC, Intel Xeon)."]}